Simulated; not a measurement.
{"series": "The residual resistivity of Al3Hf (D022) as it loses its order", "what_changes": "the long-range chemical order, and lastly the lattice", "about": "These values are gathered from the members' own records, and the series may have further members that aren't given here. A pair of members is compared in the methods that have both. The methods disagree on it if two put it in opposite orders, each by more than any stated margin, and it's otherwise too close to tell if one is within that margin. Signs are counted likewise. A percentage is null where the mean size is within the margin. Agreement between methods doesn't show that they're right.", "quantities": [{"quantity": "the residual resistivity, in µΩ·cm", "methods_and_checks": [{"for": ["an order of 0.75", "an order of 0.00"], "about": "The Kubo–Greenwood formula on plane-wave DFT in VASP, with our own extrapolation from an added scattering rate η to none, in three random supercells of about 200 sites, with their atoms at rest after relaxations by a learned potential and then PBEsol. The cells' scatter leaves a value unsure by several per cent or more, in all the methods alike, so close members' order is unsure. We didn't calculate whether a crystal would hold so much disorder. We compared about 680 of our results with about 3 defects for each 100 sites, in PBEsol, with the dilute limit by another method and program, which they needn't match exactly. In hosts with ample carriers, about 530 defects with no spin gave a median of 0.99 times that limit, with four fifths between 0.78 and 1.22 times, and all between 0.3 and 2.5. Another 70 weak scatterers, whose limit is under 5 µΩ·cm, gave 0.8 to 2.3 times, and 34 that were run with spin 0.2 to 1.9. In semimetals and other hosts with few carriers, 46 gave 0.1 to 3.3 times. That leaves out the cases that we call unresolved and ten whose guests lay in another place, and no larger amount was compared. The functionals share these errors, so their spread is no bound on them. This method narrowly passed its lab check on crystals. r²SCAN (or PBEsol, for three with moments) was off by a factor of 1.32 on average, where our limit for passing is 1.35, against the measured residual resistivities of 21 crystals with 2 to 26% of vacancies or solutes. It gave 0.6 to 1.3 times the measured value, but 3.5 times for one nitride whose perfect crystal is unstable. It put in the right order all ten pairs that differ only in amount, and whose measured values differ by over 20%. None had interstitials or exchanged atoms, and none was of NiAl, TiN, Ru, Mo, Rh or Ir."}, {"for": ["amorphous"], "about": "The Kubo–Greenwood formula on plane-wave DFT in VASP, with our own extrapolation from an added scattering rate η to none, in three glasses of about 140 atoms that a learned potential quenched, with their atoms at rest after relaxations by a learned potential and then PBEsol. The cells' scatter leaves a value unsure by several per cent or more, in all the methods alike, so close members' order is unsure. We haven't tested the size of the glass's cell, or the speed of its quench. This method missed its lab check on glasses. r²SCAN (or PBEsol, for one with moments) was off by a factor of 1.5 on average, where our limit for passing is 1.35, against the measured resistivities of 14 amorphous alloys of transition metals with Si, Al or N. It was too low for 12 of them, and sevenfold too low for the richest in Si. It also put two of Ti with Si in the wrong order, among three pairs that differ only in composition. All were of two elements, only one had N, and none had Cu, Ru, Rh, Ir, B, C, O or two transition metals."}], "members": [{"member": "an order of 0.75", "note": "Spin–orbit coupling, which these values lack, raised the resistivity of a lone defect of their sort by 15% in our other runs.", "r²SCAN": 130.0, "PBEsol": 132.0, "LDA": 134.0}, {"member": "an order of 0.00", "note": "A cell changed its shape by 12%, which a film's surroundings might not allow. So it may no longer have the named structure.", "r²SCAN": 121.0, "PBEsol": 117.0, "LDA": 117.0}, {"member": "amorphous", "r²SCAN": 138.0, "PBEsol": 134.0, "LDA": 135.0}], "agreement": {"margin": 2.0, "all methods": {"on_each_member's_sign": {"agree": 3, "disagree": 0}, "on_each_pair's_order": {"agree": 2, "disagree": 0, "too_close_to_tell": 1}}, "PBEsol against r²SCAN": {"on_each_member's_sign": {"agree": 3, "disagree": 0}, "on_each_pair's_order": {"agree": 2, "disagree": 0, "too_close_to_tell": 1}, "mean_difference": -2.0, "mean_absolute_difference_as_percent_of_the_mean_size": 2.6, "mean_absolute_difference_in_changes_between_members_as_percent_of_their_mean_size": 35.3}, "LDA against r²SCAN": {"on_each_member's_sign": {"agree": 3, "disagree": 0}, "on_each_pair's_order": {"agree": 2, "disagree": 0, "too_close_to_tell": 1}, "mean_difference": -1.0, "mean_absolute_difference_as_percent_of_the_mean_size": 2.8, "mean_absolute_difference_in_changes_between_members_as_percent_of_their_mean_size": 47.1}}}]}